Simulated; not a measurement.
{"formula": "La4PN2", "space_group": "Cmcm", "property": "Bader charges", "method": {"name": "r²SCAN, with Bader's analysis of the density", "program": "our DFT code", "known_error": "In our tests on over 100 crystals, our DFT code's and VASP's mean charges of an element differed by 0.01 e in the median, and by about 0.3 e at most, in perchlorates, where our DFT code's match a calculation with all the electrons."}, "notes": ["Sites are numbered by element in the order of the structure's list, and are given only where an element's atoms differ by 0.05 e or more.", "A Bader charge is not an oxidation state: in a salt it's usually smaller, and in an alloy it also counts how the atoms share the space.", "Our own script averages the atoms' charges, and gives any maximum of the density on a bond between two like atoms of a non-metal or metalloid to those atoms.", "Electrons between the atoms, as in an electride, count as an atom's unless the density has a maximum there."], "caution": "The crystal's structure or ground state is in some doubt; see the notes after the results.", "values": {"mean_charges_e": {"La": 1.37, "P": -1.86, "N": -1.82}, "charges_of_unlike_sites_e": {"La1": 1.47, "La2": 1.23, "La3": 1.4}, "mean_basin_volumes_Å3": {"La": 23.4, "P": 30.1, "N": 16.6}}, "structure": {"cell": {"a": 3.964, "b": 12.659, "c": 12.514}, "sites": [["La", "4a", 0, 0, 0], ["La", "4c", 0, 0.4278, 0.25], ["La", "8f", 0, 0.2724, 0.6122], ["P", "4c", 0, 0.0971, 0.25], ["N", "8f", 0, 0.3574, 0.0581]], "relaxed_in": "r²SCAN", "starting_structure": "a calculated one from the Alexandria database"}, "ground_state": {"method": "r²SCAN", "program": "our DFT code", "energy_above_hull_meV_per_atom": 58, "magnetic_order": "ferromagnetic", "kind_of_order_is_decided_in_this_method": false}, "notes_on_the_results": {"notes": ["The remaining notes are on the crystal's structure and ground state.", "The magnetic order is undecided, since no order with opposed spins was tried. DFT often gives a metal weak moments that the real one lacks, so this one's may not be real."]}, "run_times": {"this_property": ["Our DFT code, r²SCAN single point with Bader charges, 2 runs (14 atoms, 324 k-points, spin-polarised): 63 to 80 s each on 16 vCPUs (AMD EPYC)."]}}